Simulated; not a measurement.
{"what": "Modifying a surface, as before an etch: added HCl, on β-Si₃N₄(0001) with 6.0 OH and 6.0 NH per nm²", "coverage": "6 HCl molecules in the cell, which is 4.0 per nm², or 2 for each (1×1) cell of the unreconstructed face", "series": "The coverage changes, through 1, 2, 4, 6 and 8 in the cell.", "method": "Plane-wave PAW DFT in our DFT code, with a smooth cutoff centred on 570 eV, a Γ-centred 2×2 mesh, a dipole correction, and Gaussian smearing of 0.02 eV, extrapolated to zero. Slabs and gases were relaxed in r²SCAN+rVV10. RPBE, rev-vdW-DF2 and HSE06 are single points on the r²SCAN+rVV10 structures and lattice, and of those only rev-vdW-DF2 has dispersion. The cell keeps the untreated lattice, so a modified layer can be strained. Energies have no zero-point, thermal or spin–orbit terms, and none is a barrier. Each slab's energy had a search for lower electronic states, spin-polarised ones included (a lighter one in HSE06). Each gas is the lowest of a few shapes, in each functional's own lowest spin, which needn't be the measured ground state.", "starting_surface": "H₃₆N₆₀O₉Si₄₅, over 149.9 Å². The slab was cut from the bulk crystal, with five atomic planes. Its lowest layers are held at the bulk's places, and their cut bonds are capped with H. Its top was annealed with the learned potential PET-MAD-S 1.6, and r²SCAN+rVV10 then chose among several forms. The crystal's own narrow channels run straight through the slab, to its held back. Its lowest empty level lies at its back.", "search": "Basin hopping with short anneals, on the learned potentials PET-MAD-XS and PET-MAD-S (1.6), which have no spin, tried 18,267 structures, with the added atoms on the surface, in its bonds and beneath it. From the lowest, 200 more were tried on another learned potential. The lowest structures at a neighbouring coverage (after a further search) and with other added elements were also tried here, first on a learned potential. The structure shown was missed by this coverage's own search, and found by a further search from a neighbouring coverage's lowest. The surface's own atoms could move, but none was added or lost. A structure didn't count if a molecule had come off (but for a hydride that hydrogen bonds hold), if two like added atoms had bonded, if one lay among the held atoms, or if it stood over 6 Å above the starting top. DFT calculated 24 of them and relaxed 18, with PET-MAD-S choosing the optimiser's steps. The lowest in this cell needn't be the real surface's form, nor one that it can reach.", "known_errors": "This surface's values haven't been checked against measurements. On elemental metals, r²SCAN+rVV10 overbound 14 measured adatoms by a mean 12% of their bonds (0.41 eV), and RPBE erred by 5%. Against nine measured enthalpies of reactions among main-group gases, the bare electronic energies were off by a mean 2% (0.16 eV) in r²SCAN+rVV10, 8% in RPBE, 5% in rev-vdW-DF2 and 2% in HSE06. Against four of tungsten's fluorides, which also lack spin–orbit coupling, r²SCAN+rVV10 overbound by a mean 7% (0.9 eV). Removal energies haven't been checked against measurements, and aren't etch rates. They can jump by several eV between coverages, with how well the hole heals. Of about 1,600 whose remaining atoms another calculation also reached, a fifth were over 10% lower with the rest in its lowest known form. RPBE's removal energies can be far below the others'. In one test each on Si, TiN and HfO₂, relaxing the slabs in RPBE at its own volume raised them by 1, 5 and 19% (up to 0.65 eV), which closed under a fifth of that difference. A second search, twice as hard and from another seed, ended over 0.05 eV a cell above or below the first in 3 of 78 plain overlayers, and in 33 of 76 rebuilt layers. Those 33 differed by a median 3% of the mean reaction energy (0.04 eV), and four by over 10%. On the same structures and one k-point, VASP differed from our DFT code by a mean 0.7% in both 173 reaction energies (0.01 eV) and 100 removal energies (0.03 eV). Lower structures can still have been missed. A rebuilt layer's shift of levels depends on the structure that its search ended in, which all the methods share. In 76 such layers a second search moved it by a mean 22% (0.24 eV) in r²SCAN+rVV10, and by up to 2 eV, with a change of sign. It moved 78 plain overlayers' shifts by a mean 4%, and seven of those by 0.05 to 0.5 eV.", "lowest_structure_in_r²SCAN+rVV10": "Back bonds broken in the cell: 4 (2 of them to the starting surface's bridging OH, NHₓ or F). Added atoms that lie beneath a neighbour, other than H on N, O or a halogen: 0. Atoms other than H, N, O, S and halogens that lie over 1.2 Å from the starting places that they best match: 1 Si (up to 4.4 Å; 1 lifted by over 1.5 Å, and at most 2.8). Still whole: 0 of the 6 HCl. New bonds to the starting surface's terminal groups aren't counted, though those can take part. Formed, and still on the surface: 1 NH₄⁺.", "reaction_energies_eV (negative is downhill)": [{"reaction": "HCl(g) → HCl(surface, split or whole)", "methods_on_its_sign": "they agree, but in r²SCAN+rVV10 the starting surface's own lower form could account for its being downhill"}], "taking_off_an_atom": {"about": "The energy to take one atom of the surface into the gas, alone or with ligands from within 5 Å. PET-MAD-S ranked up to 12 unlike atoms that have enough within that reach, mostly with only their own and the nearest others, and DFT relaxed what the easiest of those left behind. That had no further search, so each value is an upper bound on its reaction's energy in this cell. A lone atom was taken from a modified site. Bonds and moves are net changes, since a like atom can drop into the hole. Only these products were tried.", "from_this_surface": [{"leaves_as": "SiCl₄(g)", "its_unpaired_electrons_in_r²SCAN+rVV10": 0, "energy_eV": {"RPBE": 2.97, "rev-vdW-DF2": 4.4, "HSE06": 4.11}, "methods_on_the_sign": "they agree", "bonds_cut": {"Si–O": 2, "Si–Cl": 1}, "net_bonds_gained_by_the_rest": {"Si–O": 1}, "its_ligands": "It had 2 of its 4 ligands, and took 2 from other atoms.", "atoms_tried": 1, "largest_move_of_the_rest_Å": 5.63}, {"leaves_as": "NH₃(g)", "its_unpaired_electrons_in_r²SCAN+rVV10": 0, "energy_eV": {"RPBE": 1.45, "rev-vdW-DF2": 1.73, "HSE06": 1.68}, "methods_on_the_sign": "they agree", "bonds_cut": {"N–H": 1}, "net_bonds_gained_by_the_rest": {"Cl–H": 1}, "its_ligands": "It had 3 of its 3 ligands already.", "atoms_tried": 9, "largest_move_of_the_rest_Å": 1.23}]}, "the_modified_layer": {"about": "All in r²SCAN+rVV10, as means over each group. For the surface's own atoms, two numbers are the values before and after the modification. Bonds are judged by distance. A back bond joins two of the starting surface's atoms, other than H and terminal groups, and counts as broken once it's 25% longer or another atom has gone into it. ICOHP (more negative for a stronger covalent bond, and not a bond energy) and the bond order ICOBI come from our DFT code's own, still provisional projection, and compare only between bonds of the same elements. Bader's charges are left out where their basins are in doubt. Löwdin's depend on the projection, and show only trends. The starting surface already has atoms like the added ones, so which count as added, here and in the structure, goes only by matching their places, and differs from the net change. That also counts any contact that has only slipped across our limit for a bond, with hardly a move.", "added_atoms": [{"atoms": "3 Cl, held by hydrogen bonds alone", "Bader_charge_e": -0.75, "Löwdin_charge_e": -0.59}, {"atoms": "3 Cl, bonded to 1 Si", "height_over_those_Å": 1.26, "Bader_charge_e": -0.78, "Löwdin_charge_e": -0.21, "Cl–Si": {"length_Å": 2.031, "ICOHP_eV": -7.92, "ICOBI": 0.89}}, {"atoms": "6 H, bonded to 1 N", "height_over_those_Å": 0.4, "Bader_charge_e": 0.48, "Löwdin_charge_e": 0.35, "H–N": {"length_Å": 1.036, "ICOHP_eV": -8.49, "ICOBI": 0.77}}], "net_change_in_the_count_of_H_atoms, by_their_bonds_to_atoms_other_than_H": {"H on N": 7, "H on O": -1}, "lowest_and_highest_added_atom_over_the_starting_top_Å": [-1.05, 3.6], "mean_distance_to_the_nearest_like_added_atom_Å": {"Cl": 3.91, "H": 2.7}, "the_surface's_atoms": [{"atoms": "3 N, bonded to 1 H of the added atoms", "rise_Å": 0.08, "Bader_charge_e": [-2.14, -1.89], "change_of_Löwdin_charge_e": 0.14, "back_bonds_an_atom": {"before": 2.3, "kept": 2.0, "broken": 0.3}, "kept_back_bonds": {"to": "Si", "length_Å": [1.719, 1.777], "ICOHP_eV": [-8.35, -7.3], "ICOBI": [0.796, 0.698]}}, {"atoms": "1 lifted N, bonded to 3 H of the added atoms", "rise_Å": 3.97, "Bader_charge_e": [-2.01, -1.11], "change_of_Löwdin_charge_e": 0.43, "back_bonds_an_atom": {"before": 2.0, "kept": 0.0, "broken": 2.0}}, {"atoms": "1 Si, bonded to 1 Cl of the added atoms", "rise_Å": -0.03, "Bader_charge_e": [3.22, 3.18], "change_of_Löwdin_charge_e": -0.09, "back_bonds_an_atom": {"before": 4.0, "kept": 3.0, "broken": 1.0}, "kept_back_bonds": {"to": "N", "length_Å": [1.735, 1.721], "ICOHP_eV": [-8.11, -8.14], "ICOBI": [0.784, 0.803]}}, {"atoms": "1 lifted Si, bonded to 2 Cl of the added atoms", "rise_Å": 2.78, "Bader_charge_e": [3.25, 3.21], "change_of_Löwdin_charge_e": -0.11, "back_bonds_an_atom": {"before": 3.0, "kept": 0.0, "broken": 3.0}}], "broken_back_bonds_in_the_cell": 4, "held_by_hydrogen_bonds_alone": {"NH₄⁺": 1, "Cl⁻": 3}}, "levels_eV": {"about": "The edges are the highest filled and lowest empty levels on the mesh, from the vacuum over the top face. The whole slab's are often states of its untreated back, so the upper half's take only levels with a third or more of their weight above about the starting slab's middle, and can jump by 1 eV or more as a level crosses that share. They are a thin slab's, which may be surface states, and aren't the bulk's ionisation energy or electron affinity.", "edges": {"r²SCAN+rVV10": {"before": {"whole_slab": [-6.61, -1.92], "upper_half": [-6.83, -1.44]}, "after": {"whole_slab": [-6.71, -2.05], "upper_half": [-6.71, -1.34]}}, "HSE06": {"before": {"whole_slab": [-7.24, -2.17], "upper_half": [-7.47, -1.27]}, "after": {"whole_slab": [-7.37, -2.32], "upper_half": [-7.37, -1.21]}}}, "rise_of_the_vacuum_level_over_the_held_atoms'_potential": {"RPBE": 0.16, "rev-vdW-DF2": 0.08, "HSE06": 0.15}}, "other_structures": {"others_that_r²SCAN+rVV10_relaxed_to_within_0.01_to_0.2_eV_a_cell": 5, "some_with_other_sites_or_bonds (which needn't be the next lowest)": [{"r²SCAN+rVV10_energy_above_this_one_eV_a_cell": 0.32, "added_atoms": "5 H bonded to 1 N; 3 Cl bonded to 1 Si; 2 Cl held by hydrogen bonds alone; 1 Cl bonded to 1 H; 1 H bonded to 1 Cl. Broken bonds of the surface's own: 4."}, {"r²SCAN+rVV10_energy_above_this_one_eV_a_cell": 1.66, "added_atoms": "3 Cl bonded to 1 H; 3 Cl held by hydrogen bonds alone; 3 H bonded to 1 Cl; 3 H bonded to 1 N. Broken bonds of the surface's own: 0."}]}, "structure": {"about": "Relaxed in r²SCAN+rVV10, in Cartesian Å, and without its 81 deepest atoms.", "cell": [[13.158, 0.0, 0.0], [-6.579, 11.395, 0.0], [0.0, 0.0, 28.0]], "added": ["H 3.37 3.84 13.93", "Cl 3.91 10.89 12.96", "H 4.59 4.00 12.78", "Cl -1.27 2.51 12.68", "H 3.11 4.85 12.60", "Cl 1.98 6.56 12.22", "Cl 6.78 3.73 12.06", "Cl 2.62 1.37 11.26", "H 2.04 3.20 9.95", "H -1.14 6.17 9.64", "H 5.38 2.30 9.63", "Cl -0.16 2.35 9.27"], "others": ["N 3.57 3.96 12.94", "H 3.20 3.15 12.41", "Si 11.61 0.71 11.80", "O 6.44 11.35 11.56", "H 0.70 0.46 11.49", "H 0.59 5.72 11.10", "H 6.83 2.00 11.00", "H 8.18 4.74 10.91", "H 1.89 8.29 10.87", "H 6.61 9.72 10.82", "H 5.43 4.57 10.74", "O 10.80 0.96 10.42", "O 4.54 4.80 10.39", "O -2.17 8.59 10.37", "O 2.16 9.08 10.36", "O 6.79 8.88 10.35", "O 0.12 5.35 10.29", "H -1.27 8.94 10.28", "O 8.76 5.23 10.28", "O 6.69 1.35 10.26", "H -4.04 10.70 9.82", "H 9.21 2.98 9.78", "H 2.72 6.73 9.76", "H 6.01 6.65 9.76", "H 4.44 9.47 9.74", "H -0.48 10.65 9.68", "H -2.63 5.60 9.58", "H 3.85 1.85 9.54", "N 2.27 3.92 9.27", "N -4.37 7.60 9.08", "N 2.16 11.38 9.06", "Si 3.93 4.12 9.06", "Si 1.17 5.21 9.05", "Si 1.56 9.77 9.04", "Si 7.72 8.97 9.03", "N -2.00 6.21 9.03", "Si -2.72 7.89 9.03", "Si 10.43 0.19 9.03", "Si 8.12 6.02 9.02", "N 4.55 2.41 9.01", "Si 7.73 1.35 9.00", "N -0.16 9.96 9.00", "N -4.44 10.34 8.95", "N 6.44 6.20 8.95", "N 4.59 10.07 8.94", "N 8.72 2.72 8.93", "N 2.19 6.55 8.91", "H 1.88 1.81 8.32", "N -2.17 11.35 7.66", "N 4.41 7.61 7.63", "N 10.94 3.79 7.63", "Si -1.13 9.98 7.58", "N 0.21 5.21 7.58", "Si 5.10 9.19 7.57", "Si 9.21 3.61 7.57", "Si 5.43 6.22 7.57", "N 10.95 1.00 7.56", "Si -3.90 11.15 7.56", "N 4.43 4.80 7.56", "N -2.14 8.57 7.55", "Si 2.69 7.42 7.55", "N 8.57 5.21 7.55", "N 6.77 1.42 7.55", "N 1.95 8.98 7.54", "N 6.81 8.99 7.54", "Si -1.22 2.39 7.53", "Si -1.49 5.34 7.52", "Si 5.06 1.53 7.51", "N 2.08 1.35 7.44"]}, "second_code": {"method": "r²SCAN+rVV10 single points on the same structures, in our DFT code and in VASP (600 eV), in eV. Both use one k-point, so they compare the codes and aren't converged values.", "HCl(g) → HCl(surface, split or whole)": {"our DFT code": -0.85, "VASP": -0.84}, "taking off SiCl₄(g)": {"VASP": 4.95}}, "run_times": ["r²SCAN+rVV10 relaxation of the starting surface in our DFT code, with other functionals' single points (150 atoms): 835 s on 16 vCPUs (AMD EPYC).", "r²SCAN+rVV10 relaxations of a gas in our DFT code, with other functionals' single points, 3 runs (2 to 5 atoms): 56 to 291 s each on 8 vCPUs (AMD EPYC).", "relaxations with the treatment undone, on the learned potential PET-MAD-S (1.6): 61 s on 16 vCPUs (AMD EPYC 9755).", "HSE06 single points in our DFT code, from r²SCAN+rVV10's states, 2 runs (150 to 162 atoms): 35 to 85 s each on one H100.", "basin hopping on the learned potentials PET-MAD-XS and PET-MAD-S (1.6), 4 runs (162 atoms): 5,690 to 12,769 s each on 16 vCPUs (AMD EPYC, Intel Xeon).", "relaxations with a learned potential, and not DFT, 3 runs (162 atoms): 2 to 45 s each on one shared H100.", "r²SCAN+rVV10 relaxations of a coverage's candidates in our DFT code, with other functionals' single points, 2 runs (162 atoms): 1,417 to 5,977 s each on 16 vCPUs (AMD EPYC 9755, Intel Xeon).", "r²SCAN+rVV10 relaxations of the surfaces that products leave behind, in our DFT code, with other functionals' single points (157 atoms): 2,404 s on 16 vCPUs (AMD EPYC 9755).", "single point with r²SCAN+rVV10 in our DFT code, 3 runs (150 to 162 atoms): 87 to 160 s each on 16 vCPUs (AMD EPYC 9755, Intel Xeon, Intel Xeon 6975P-C)."]}